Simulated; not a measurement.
{"formula": "Y2RuSi2", "space_group": "P4/mbm", "property": "relaxed structure and formation energy", "method": {"name": "r²SCAN", "program": "dft", "known_error": "On alloys and other crystals with few anions or none in our tests, it missed measured formation enthalpies by 0.05 eV per atom and volumes by 1.5% on average. Its competing phases and elements may have used any of our builds. Put on one zero, their energies agreed within 0.13 meV per atom in nine of ten, but about one magnetic run in fifty ended in another state."}, "notes": ["A learned potential took the relaxation's first steps, and DFT finished it. No distortion of lower symmetry was looked for, except any that an order of spins or orbitals brings, so the crystal may be unstable against one.", "The hull is built from a list of measured and predicted phases of these elements, in the same method. Most of those were relaxed by a learned potential and then loosely by DFT, which in a few left the potential's cell as it was.", "In our tests the cohesive energies of 22 transition metals missed by 0.4 eV per atom on average, and a compound carries its elements' errors in proportion.", "The states at the Fermi level are averaged over about 0.1 eV.", "The formation energy is relative to hcp Y (ferromagnetic in r²SCAN, unlike the real metal; the moments lower that metal by about 40 meV per Y atom), hcp Ru and diamond Si."], "structure": {"cell": {"a": 6.664, "c": 4.308}, "sites": [["Y", "4g", 0.1762, 0.6762, 0], ["Ru", "2b", 0, 0, 0.5], ["Si", "4h", 0.3697, 0.8697, 0.5]], "relaxed_in": "r²SCAN", "before_relaxation": {"source": "a calculated one from the Alexandria database", "space_group": "P4/mbm", "cell": {"a": 6.672, "c": 4.324}, "sites": [["Y", "4g", 0.1765, 0.6765, 0], ["Ru", "2b", 0, 0, 0.5], ["Si", "4h", 0.3696, 0.8696, 0.5]]}}, "values": {"formation_energy_eV_per_atom": -0.811, "energy_above_hull_meV_per_atom": 110, "cohesive_energy_eV_per_atom": 5.59, "band_gap_eV": 0.0, "states_at_fermi_level_per_eV_per_atom": 0.45, "unenhanced_sommerfeld_coefficient_mJ_per_K2_per_mol_of_atoms": 1.05, "density_g_per_cm3": 5.82, "volume_Å3_per_atom": 19.13, "magnetic_order": "none", "dimensions_of_bonding": 3, "is_polar": false, "nearest_neighbours_Å": {"Si–Si": 2.46, "Ru–Si": 2.61, "Y–Si": 2.82}, "neighbours": {"Y": "6 Si (2 at 2.82 and 4 at 2.98 Å), 4 Ru at 3.27 Å and 5 Y (1 at 3.32 and 4 at 3.47 Å)", "Ru": "4 Si at 2.61 Å and 8 Y at 3.27 Å", "Si": "1 Si at 2.46 Å, 2 Ru at 2.61 Å and 6 Y (2 at 2.82 and 4 at 2.98 Å)"}, "lowest_mixture_of_other_formulas": [{"formula": "Y3Ru2Si3", "space_group": "Cmcm", "share_of_atoms": 0.533, "formation_energy_eV_per_atom": -0.914, "structure_is_from": "our own calculations"}, {"formula": "Y3RuSi3", "space_group": "C2/m", "share_of_atoms": 0.467, "formation_energy_eV_per_atom": -0.916, "structure_is_from": "Alexandria"}], "energy_above_that_mixture_meV_per_atom": 104}, "notes_on_the_results": {"notes": ["The crystal lies 110 meV per atom above another structure of this formula, one built by analogy with a form of Y₂RuGe₂, in space group C2/m. That structure has a formation energy of −0.921 eV per atom and 19.8 Å³ per atom, and is listed with 10 atoms in its primitive cell. On its own mesh of k-points, that structure's gap is zero in r²SCAN.", "No lower state came from starting with parallel or opposed spins."]}, "run_times": {"relaxation_and_ground_state": ["The learned potential PET-MAD, first guess at the structure, which DFT may not use (10 atoms): 18 s on 4 vCPUs (AMD EPYC).", "r²SCAN single point, 9 runs (10 atoms): from 8 s (160 k-points, light settings) to 30 s (160 k-points, spin-polarised, light settings) on 4 vCPUs (Intel Xeon), summing to 2.6 min.", "r²SCAN single point, 4 runs (20 atoms, spin-polarised, light settings): from 11 s (100 k-points) to 22 s (96 k-points) on 16 vCPUs, summing to 63 s.", "r²SCAN relaxation (10 atoms, 192 k-points, 5 steps): 25 s on 4 vCPUs (Intel Xeon).", "r²SCAN single point with band energies (10 atoms, 216 k-points, bands at 138 k-points): 9 s on 16 vCPUs (Intel Xeon).", "Together these used 33 vCPU-minutes."]}}